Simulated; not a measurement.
{"formula": "BiMnO(AsO4)", "space_group": "P-1", "property": "surface energy and band edges", "of": {"face": "(0 0 1)", "termination": "O, with As at 1.64 Å beneath it as cut"}, "method": {"name": "r²SCAN+U (U = 1.7 eV on Mn) on a slab, with HSE06 for the band edges that are marked so", "program": "dft", "known_error": "Magnets with a gap are untested, and on ten faces of other crystals ionisation energies were on average 0.8 eV too low in r²SCAN and 0.4 eV off in HSE06, and up to 1.7 and 1.1 too low. No slab in those tests had a U."}, "notes": ["The slab was started in the crystal's magnetic order, and no other was tried at the face.", "The band edges are the crystal's own, and leave out the face's states in the gap.", "The moments are sizes, for each element's outermost atoms, however deep those lie. Each is within a sphere whose radius is about 0.4 of its atom's shortest bond, so a change in that bond at the face changes the value by that alone.", "The cut isn't flat, but goes round some atoms.", "The cut breaks 5.7 Bi–O (2.42 Å) and 5.7 Mn–O (2.28 Å) bonds per nm², for the two new faces together.", "With a U, the d or f electrons at a face may have several states, and no other was sought.", "The slab is bare and stoichiometric. A learned potential (PET-OMat) chose its cut and starting positions, from which r²SCAN+U relaxed it, with its middle held. A reconstruction may have been missed.", "The remaining notes are on the crystal's structure and ground state.", "In our tests on oxides of divalent Mn or Ni, the gap in r²SCAN with a U was mostly too narrow, by up to 1.8 eV.", "With spin–orbit coupling a gap in r²SCAN+U is usually too narrow, so it needn't be nearer the real one than the gap without.", "r²SCAN+U can choose the wrong magnetic order, or give one to a crystal that really has none."], "caution": "Some of these results are doubtful; see the notes after them.", "values": {"surface_energy_J_per_m2": 0.72, "ionisation_energy_eV": 6.74, "electron_affinity_eV": 4.01, "ionisation_energy_hse06_eV": 7.37, "electron_affinity_hse06_eV": 3.75, "gap_at_face_eV": 2.55, "empty_surface_states_below_conduction_bottom_eV": 0.18, "tensile_surface_stress_averaged_over_directions_N_per_m": 2.0, "outer_atoms_move_out_from_slab_middle_A": {"O": -0.43}, "moment_within_spheres_of_topmost_atoms_μB": {"Mn": 4.16}, "their_moment_within_spheres_in_the_crystal_μB": {"Mn": 4.22}}, "structure": {"cell": {"a": 5.383, "b": 6.922, "c": 6.917, "alpha": 109.42, "beta": 96.45, "gamma": 109.05}, "sites": [["Bi", "2i", 0.0881, 0.027, 0.2565], ["Mn", "2i", 0.3269, 0.7159, 0.8669], ["As", "2i", 0.3489, 0.6193, 0.3224], ["O", "2i", 0.0967, 0.3752, 0.2828], ["O", "2i", 0.2218, 0.7245, 0.1637], ["O", "2i", 0.2637, 0.0469, 0.003], ["O", "2i", 0.3679, 0.407, 0.7397], ["O", "2i", 0.429, 0.7917, 0.5819]], "relaxed_in": "r²SCAN+U (U = 1.7 eV on Mn)", "starting_structure": "a calculated one from the Materials Project", "slab": {"atoms": 96, "thickness_A": 19.0, "surface_cell": {"a": 6.92, "b": 10.77, "gamma": 71.0}}}, "ground_state": {"method": "r²SCAN+U", "program": "dft", "energy_above_hull_meV_per_atom": 0, "magnetic_order": "antiferromagnetic"}, "notes_on_the_results": {"notes": ["Relaxing moves O atoms by up to 1.1 Å, so the values are of a face that has rearranged, and may no longer end as it was cut.", "The values leave out spin–orbit coupling, which takes the crystal's gap from 2.73 to 2.49 eV, and can move both band edges.", "Another cut of this face gives 0.8 J/m².", "The remaining notes are on the crystal's structure and ground state.", "The ground state's band edges weren't searched for again with spin–orbit coupling, so its gap with that may be too wide."]}, "run_times": {"this_property": ["The learned potential PET-OMat, first guess at the structure, which DFT may not use (32 atoms): 17 s on 4 vCPUs (AMD EPYC).", "The learned potential PET-OMat, screening and relaxations of candidate slabs, 4 runs: from 1.9 min (at most 96 atoms, 1 face) to 7.3 min (at most 96 atoms, 11 faces) on 16 vCPUs, summing to 17 min.", "r²SCAN+U relaxation in a fixed cell, 8 runs (spin-polarised, cell with vacuum): from 59 s (64 atoms, 4 k-points, 8 steps) to 5.8 min (160 atoms, 6 k-points, 7 steps) on 16 vCPUs (AMD EPYC), summing to 19 min.", "r²SCAN+U single point, 15 runs (spin-polarised): from 17 s (32 atoms, 24 k-points) to 2.8 min (160 atoms, 6 k-points, cell with vacuum) on 16 vCPUs (AMD EPYC), summing to 15 min.", "r²SCAN+U single point with band energies, 5 runs (spin-polarised): from 14 s (32 atoms, 18 k-points, bands at 1 k-point) to 6.7 min (160 atoms, 6 k-points, bands at 17 k-points, cell with vacuum) on 16 vCPUs (AMD EPYC), summing to 16 min.", "HSE06 single point with band energies (32 atoms, 18 k-points, bands at 3 k-points, spin-polarised): 2.2 min on 16 vCPUs (Intel Xeon).", "HSE06 single point, 4 runs (spin-polarised, cell with vacuum): from 3.1 min (64 atoms, 4 k-points) to 3.7 min (96 atoms, 2 k-points) on 16 vCPUs (AMD EPYC), summing to 14 min.", "Together these used 22 vCPU-hours.", "These runs were for 4 cuts of its faces together."]}}